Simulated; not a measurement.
{"formula": "GeS", "space_group": "Cmcm", "property": "one free layer's structure and bands, and the energy to peel it off the crystal", "method": {"name": "r²SCAN+rVV10, with HSE06 for the gap that is marked so", "program": "dft", "known_error": "In our tests its exfoliation energies lay within the wide scatter of measurements for three crystals and 35% under the one measurement for a fourth, the gaps of 11 monolayers were on average a fifth narrower than tunnelling spectra give on a substrate (which itself narrows them), and the ionisation energies of three dichalcogenides were within 0.15 eV of the usual values on a substrate, so that with the narrow gaps their affinities came out 0.4 to 0.6 eV too large, while wide-gap BN's ionisation energy was 1.5 eV too small. Those tests were all without HSE06."}, "notes": ["The layer's values leave out spin–orbit coupling.", "The layer was relaxed with about 14 Å of vacuum between its images, keeping its symmetry, and wasn't tested for distortions or unstable vibrations. Its cell is converged to about 0.3% by its stress, with any steps made between relaxations in fixed cells.", "The space group and the ground state are the bulk crystal's, as are the sizes of the errors in the later notes, though their warnings about the method hold for the layer too."], "caution": "Some of these results are doubtful; see the notes after them.", "structure": {"free_layer": {"layer_group_in_its_standard_setting": "p4/nmm", "cell": {"a": 3.869, "b": 3.869, "gamma": 90.0}, "columns": ["element", "x", "y", "height_Å"], "atoms": [["Ge", 0.0, 0.0, -1.204], ["Ge", 0.5, 0.5, 1.204], ["S", 0.5, 0.5, -1.132], ["S", 0.0, 0.0, 1.132]], "relaxed_in": "r²SCAN+rVV10"}, "bulk_crystal": {"cell": {"a": 3.854, "b": 10.839, "c": 3.841}, "sites": [["Ge", "4c", 0, 0.1351, 0.25], ["S", "4c", 0, 0.3523, 0.25]], "relaxed_in": "r²SCAN+rVV10", "starting_structure": "a calculated one from the Alexandria database"}}, "values": {"exfoliation_energy_meV_per_Å2": 30.9, "exfoliation_energy_meV_per_atom": 114, "layer_band_gap_eV": 1.55, "layer_gap_is_direct": true, "layer_valence_top_at": "a point 0.8 of the way from Γ to X", "layer_conduction_bottom_at": "a point 0.8 of the way from Γ to X", "layer_band_gap_hse06_eV": 1.9, "layer_ionisation_energy_eV": 4.75, "layer_electron_affinity_eV": 3.2, "layer_magnetic_order": "none", "layer_thickness_between_outermost_nuclei_Å": 2.41, "layer_strain_when_freed_percent": {"least": 0.4, "greatest": 0.7}, "layer_spacing_in_the_crystal_Å": 5.42, "shortest_contact_between_layers_Å": 3.5}, "ground_state": {"method": "r²SCAN+rVV10", "program": "dft", "energy_above_hull_meV_per_atom": 88, "magnetic_order": "none"}, "notes_on_the_results": {"notes": ["Where the edges lie is less sure than the gap, since other valleys may come close.", "In HSE06, by the DFT code, at the same positions and without spin–orbit coupling, the layer's gap is 1.90 eV, direct or nearly so. The crystal's gap in HSE06 is 0.83 eV.", "The shortest contact between the crystal's layers is Ge–Ge, which may be partly a chemical bond, unlike those in the van der Waals crystals of our tests.", "The remaining notes are on the crystal's structure and ground state.", "Another structure of this formula, a measured one (COD 2107064) in space group Pnma, lies 68 meV per atom below the crystal.", "At its size, the gap in r²SCAN+rVV10 is typically 20 to 40% too narrow, by our tests, and can be under half the real one."]}, "run_times": {"this_property": ["r²SCAN+rVV10 single point, 5 runs (4 atoms): from 5 s (36 k-points, cell with vacuum) to 9 s (448 k-points) on 4 vCPUs (AMD EPYC), summing to 35 s.", "r²SCAN+rVV10 relaxation in a fixed cell, 3 runs (4 atoms, 64 k-points, cell with vacuum): from 7 s to 9 s (both of those: 3 steps) on 4 vCPUs (AMD EPYC), summing to 25 s.", "r²SCAN+rVV10 single point with band energies, 6 runs (4 atoms, 36 k-points, cell with vacuum): from 4 s (bands at 17 k-points) to 9 s (bands at 41 k-points) on 4 vCPUs (AMD EPYC), summing to 39 s.", "HSE06 single point with band energies, 2 runs (4 atoms): 9 s (36 k-points, bands at 6 k-points) and 17 s (192 k-points, bands at 9 k-points) on 16 vCPUs (AMD EPYC).", "Together these used 14 vCPU-minutes."]}}